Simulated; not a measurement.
{"series": "A free film of a compound in the phase tetragonal (P4₂/nmc) with (001) faces, 6 layers of cations thick, at its crystal's own lattice, with 1 × (O added as a peroxide) on each face of the cell", "what_changes": "the compound", "about": "These values are gathered from the members' own records, and the series may have further members that aren't given here. A pair of members is compared in the methods that have both. The methods disagree on it if two put it in opposite orders, each by more than any stated margin, and it's otherwise too close to tell if one is within that margin. Signs are counted likewise. A percentage is null where the mean size is within the margin. Agreement between methods doesn't show that they're right.", "quantities": [{"quantity": "the mean surface energy of its two faces, against free O2 at 0 K, in J/m²", "methods_and_checks": ["Single points, in VASP unless another code is named, on r²SCAN+rVV10 structures that the learned potential PET-MAD searched, at 0 K with static nuclei. One-shot HSE06 is HSE06's energy and levels on r²SCAN+rVV10's orbitals, without self-consistency. It hasn't been checked against measurements. A search with twice the effort, from another seed, found a lower form, by over 0.02 J/m², in 3 of 34 films with an ending or moved ions that keep their phase. The largest gain was 0.09 J/m², or 8% of their mean surface energy. The records give the forms so found, but a film with no such start may have missed as much."], "members": [{"member": "HfO2", "note": "A film that we count as having left this phase is 0.10 J/m² lower in r²SCAN+rVV10. Any faces with which it leaves its phase are passed over, so its faces needn't be those that it has at other thicknesses. The bare film that its change counts from is only metastable, 0.19 J/m² over one that has left the phase, in r²SCAN+rVV10.", "r²SCAN+rVV10": 1.746, "r²SCAN": 1.544, "PBEsol": 1.404, "LDA": 1.504, "one-shot HSE06": 1.517, "HSE06": 1.512}, {"member": "ZrO2", "note": "The bare film that its change counts from is only metastable, 0.03 J/m² over one that has left the phase, in r²SCAN+rVV10.", "r²SCAN+rVV10": 1.6, "r²SCAN": 1.418, "PBEsol": 1.28, "LDA": 1.38, "one-shot HSE06": 1.407, "HSE06": 1.401}, {"member": "Hf0.5Zr0.5O2", "note": "A film that we count as having left this phase is 0.05 J/m² lower in r²SCAN+rVV10. The bare film that its change counts from is only metastable, 0.13 J/m² over one that has left the phase, in r²SCAN+rVV10.", "r²SCAN+rVV10": 1.658, "r²SCAN": 1.465, "PBEsol": 1.334, "LDA": 1.439, "one-shot HSE06": 1.451, "HSE06": 1.447}], "agreement": {"margin": 0.02, "all methods": {"on_each_member's_sign": {"agree": 3, "disagree": 0}, "on_each_pair's_order": {"agree": 3, "disagree": 0}}, "r²SCAN against r²SCAN+rVV10": {"on_each_member's_sign": {"agree": 3, "disagree": 0}, "on_each_pair's_order": {"agree": 3, "disagree": 0}, "mean_difference": -0.192, "mean_absolute_difference_as_percent_of_the_mean_size": 11.5, "mean_absolute_difference_in_changes_between_members_as_percent_of_their_mean_size": 13.7}, "PBEsol against r²SCAN+rVV10": {"on_each_member's_sign": {"agree": 3, "disagree": 0}, "on_each_pair's_order": {"agree": 3, "disagree": 0}, "mean_difference": -0.329, "mean_absolute_difference_as_percent_of_the_mean_size": 19.7, "mean_absolute_difference_in_changes_between_members_as_percent_of_their_mean_size": 15.1}, "LDA against r²SCAN+rVV10": {"on_each_member's_sign": {"agree": 3, "disagree": 0}, "on_each_pair's_order": {"agree": 3, "disagree": 0}, "mean_difference": -0.227, "mean_absolute_difference_as_percent_of_the_mean_size": 13.6, "mean_absolute_difference_in_changes_between_members_as_percent_of_their_mean_size": 15.8}, "one-shot HSE06 against r²SCAN+rVV10": {"on_each_member's_sign": {"agree": 3, "disagree": 0}, "on_each_pair's_order": {"agree": 3, "disagree": 0}, "mean_difference": -0.21, "mean_absolute_difference_as_percent_of_the_mean_size": 12.6, "mean_absolute_difference_in_changes_between_members_as_percent_of_their_mean_size": 24.7}, "HSE06 against r²SCAN+rVV10": {"on_each_member's_sign": {"agree": 3, "disagree": 0}, "on_each_pair's_order": {"agree": 3, "disagree": 0}, "mean_difference": -0.215, "mean_absolute_difference_as_percent_of_the_mean_size": 12.9, "mean_absolute_difference_in_changes_between_members_as_percent_of_their_mean_size": 24.0}}}, {"quantity": "the film's energy over the compound's usual crystal, against free O2 at 0 K, in meV per cation", "methods_and_checks": ["Single points, in VASP unless another code is named, on r²SCAN+rVV10 structures that the learned potential PET-MAD searched, at 0 K with static nuclei. One-shot HSE06 is HSE06's energy and levels on r²SCAN+rVV10's orbitals, without self-consistency. It hasn't been checked against measurements. A search with twice the effort, from another seed, found a lower form, by over 0.02 J/m², in 3 of 34 films with an ending or moved ions that keep their phase. The largest gain was 0.09 J/m², or 8% of their mean surface energy. The records give the forms so found, but a film with no such start may have missed as much."], "members": [{"member": "HfO2", "note": "A film that we count as having left this phase is 0.10 J/m² lower in r²SCAN+rVV10. Any faces with which it leaves its phase are passed over, so its faces needn't be those that it has at other thicknesses. The bare film that its change counts from is only metastable, 0.19 J/m² over one that has left the phase, in r²SCAN+rVV10.", "r²SCAN+rVV10": 589.4, "r²SCAN": 555.9, "PBEsol": 506.0, "LDA": 512.2, "one-shot HSE06": 556.7, "HSE06": 554.5}, {"member": "ZrO2", "note": "The bare film that its change counts from is only metastable, 0.03 J/m² over one that has left the phase, in r²SCAN+rVV10.", "r²SCAN+rVV10": 491.1, "r²SCAN": 461.0, "PBEsol": 422.7, "LDA": 425.8, "one-shot HSE06": 474.9, "HSE06": 472.0}, {"member": "Hf0.5Zr0.5O2", "note": "A film that we count as having left this phase is 0.05 J/m² lower in r²SCAN+rVV10. The bare film that its change counts from is only metastable, 0.13 J/m² over one that has left the phase, in r²SCAN+rVV10.", "r²SCAN+rVV10": 536.6, "r²SCAN": 504.4, "PBEsol": 462.4, "LDA": 468.3, "one-shot HSE06": 512.5, "HSE06": 510.2}], "agreement": {"margin": 3.0, "all methods": {"on_each_member's_sign": {"agree": 3, "disagree": 0}, "on_each_pair's_order": {"agree": 3, "disagree": 0}}, "r²SCAN against r²SCAN+rVV10": {"on_each_member's_sign": {"agree": 3, "disagree": 0}, "on_each_pair's_order": {"agree": 3, "disagree": 0}, "mean_difference": -31.9, "mean_absolute_difference_as_percent_of_the_mean_size": 5.9, "mean_absolute_difference_in_changes_between_members_as_percent_of_their_mean_size": 3.5}, "PBEsol against r²SCAN+rVV10": {"on_each_member's_sign": {"agree": 3, "disagree": 0}, "on_each_pair's_order": {"agree": 3, "disagree": 0}, "mean_difference": -75.3, "mean_absolute_difference_as_percent_of_the_mean_size": 14.0, "mean_absolute_difference_in_changes_between_members_as_percent_of_their_mean_size": 15.3}, "LDA against r²SCAN+rVV10": {"on_each_member's_sign": {"agree": 3, "disagree": 0}, "on_each_pair's_order": {"agree": 3, "disagree": 0}, "mean_difference": -70.3, "mean_absolute_difference_as_percent_of_the_mean_size": 13.0, "mean_absolute_difference_in_changes_between_members_as_percent_of_their_mean_size": 12.1}, "one-shot HSE06 against r²SCAN+rVV10": {"on_each_member's_sign": {"agree": 3, "disagree": 0}, "on_each_pair's_order": {"agree": 3, "disagree": 0}, "mean_difference": -24.3, "mean_absolute_difference_as_percent_of_the_mean_size": 4.5, "mean_absolute_difference_in_changes_between_members_as_percent_of_their_mean_size": 16.8}, "HSE06 against r²SCAN+rVV10": {"on_each_member's_sign": {"agree": 3, "disagree": 0}, "on_each_pair's_order": {"agree": 3, "disagree": 0}, "mean_difference": -26.8, "mean_absolute_difference_as_percent_of_the_mean_size": 5.0, "mean_absolute_difference_in_changes_between_members_as_percent_of_their_mean_size": 16.1}}}, {"quantity": "the film's gap, in eV", "methods_and_checks": ["Single points, in VASP unless another code is named, on r²SCAN+rVV10 structures that the learned potential PET-MAD searched, at 0 K with static nuclei. One-shot HSE06 is HSE06's energy and levels on r²SCAN+rVV10's orbitals, without self-consistency. The crystals' ionisation energies in HSE06, one-shot or self-consistent, against 9 from photoemission on oxides and GaN: 7% off on average (our mark is 10%), and 3 are too large in size; the changes between them are 71% off (mark 50%), and 24 of 27 go the right way. This missed our marks. A search with twice the effort, from another seed, found a lower form, by over 0.02 J/m², in 3 of 34 films with an ending or moved ions that keep their phase. The largest gain was 0.09 J/m², or 8% of their mean surface energy. The records give the forms so found, but a film with no such start may have missed as much. One-shot gaps are wider than self-consistent ones by 10% in TiO2, 32% in CeO2, and within 5% of them in our other compounds that had both."], "members": [{"member": "HfO2", "note": "A film that we count as having left this phase is 0.10 J/m² lower in r²SCAN+rVV10. Any faces with which it leaves its phase are passed over, so its faces needn't be those that it has at other thicknesses. The bare film that its change counts from is only metastable, 0.19 J/m² over one that has left the phase, in r²SCAN+rVV10.", "r²SCAN+rVV10": 4.4, "one-shot HSE06": 5.83, "HSE06": 5.7}, {"member": "ZrO2", "note": "The bare film that its change counts from is only metastable, 0.03 J/m² over one that has left the phase, in r²SCAN+rVV10.", "r²SCAN+rVV10": 3.73, "one-shot HSE06": 5.12, "HSE06": 4.99}, {"member": "Hf0.5Zr0.5O2", "note": "A film that we count as having left this phase is 0.05 J/m² lower in r²SCAN+rVV10. The bare film that its change counts from is only metastable, 0.13 J/m² over one that has left the phase, in r²SCAN+rVV10.", "r²SCAN+rVV10": 4.05, "one-shot HSE06": 5.47, "HSE06": 5.34}], "agreement": {"margin": 0.05, "all methods": {"on_each_member's_sign": {"agree": 3, "disagree": 0}, "on_each_pair's_order": {"agree": 3, "disagree": 0}}, "one-shot HSE06 against r²SCAN+rVV10": {"on_each_member's_sign": {"agree": 3, "disagree": 0}, "on_each_pair's_order": {"agree": 3, "disagree": 0}, "mean_difference": 1.41, "mean_absolute_difference_as_percent_of_the_mean_size": 34.8, "mean_absolute_difference_in_changes_between_members_as_percent_of_their_mean_size": 6.0}, "HSE06 against r²SCAN+rVV10": {"on_each_member's_sign": {"agree": 3, "disagree": 0}, "on_each_pair's_order": {"agree": 3, "disagree": 0}, "mean_difference": 1.28, "mean_absolute_difference_as_percent_of_the_mean_size": 31.6, "mean_absolute_difference_in_changes_between_members_as_percent_of_their_mean_size": 6.0}}}, {"quantity": "the crystal's ionisation energy through the film's faces, as their mean, in eV", "methods_and_checks": ["Single points, in VASP unless another code is named, on r²SCAN+rVV10 structures that the learned potential PET-MAD searched, at 0 K with static nuclei. One-shot HSE06 is HSE06's energy and levels on r²SCAN+rVV10's orbitals, without self-consistency. The crystals' ionisation energies in HSE06, one-shot or self-consistent, against 9 from photoemission on oxides and GaN: 7% off on average (our mark is 10%), and 3 are too large in size; the changes between them are 71% off (mark 50%), and 24 of 27 go the right way. This missed our marks. A search with twice the effort, from another seed, found a lower form, by over 0.02 J/m², in 3 of 34 films with an ending or moved ions that keep their phase. The largest gain was 0.09 J/m², or 8% of their mean surface energy. The records give the forms so found, but a film with no such start may have missed as much. One-shot gaps are wider than self-consistent ones by 10% in TiO2, 32% in CeO2, and within 5% of them in our other compounds that had both."], "members": [{"member": "HfO2", "note": "A film that we count as having left this phase is 0.10 J/m² lower in r²SCAN+rVV10. Any faces with which it leaves its phase are passed over, so its faces needn't be those that it has at other thicknesses. The bare film that its change counts from is only metastable, 0.19 J/m² over one that has left the phase, in r²SCAN+rVV10.", "r²SCAN+rVV10": 8.24, "one-shot HSE06": 8.96, "HSE06": 9.0}, {"member": "ZrO2", "note": "The bare film that its change counts from is only metastable, 0.03 J/m² over one that has left the phase, in r²SCAN+rVV10.", "r²SCAN+rVV10": 8.19, "one-shot HSE06": 8.92, "HSE06": 8.95}, {"member": "Hf0.5Zr0.5O2", "note": "A film that we count as having left this phase is 0.05 J/m² lower in r²SCAN+rVV10. The bare film that its change counts from is only metastable, 0.13 J/m² over one that has left the phase, in r²SCAN+rVV10.", "r²SCAN+rVV10": 8.2, "one-shot HSE06": 8.92, "HSE06": 8.95}], "agreement": {"margin": 0.05, "all methods": {"on_each_member's_sign": {"agree": 3, "disagree": 0}, "on_each_pair's_order": {"agree": 0, "disagree": 0, "too_close_to_tell": 3}}, "one-shot HSE06 against r²SCAN+rVV10": {"on_each_member's_sign": {"agree": 3, "disagree": 0}, "on_each_pair's_order": {"agree": 0, "disagree": 0, "too_close_to_tell": 3}, "mean_difference": 0.723, "mean_absolute_difference_as_percent_of_the_mean_size": 8.8, "mean_absolute_difference_in_changes_between_members_as_percent_of_their_mean_size": null}, "HSE06 against r²SCAN+rVV10": {"on_each_member's_sign": {"agree": 3, "disagree": 0}, "on_each_pair's_order": {"agree": 0, "disagree": 0, "too_close_to_tell": 3}, "mean_difference": 0.757, "mean_absolute_difference_as_percent_of_the_mean_size": 9.2, "mean_absolute_difference_in_changes_between_members_as_percent_of_their_mean_size": null}}}, {"quantity": "the energy of the change from the bare film, against free O2 at 0 K, in eV for each (O added as a peroxide)", "methods_and_checks": ["Single points, in VASP unless another code is named, on r²SCAN+rVV10 structures that the learned potential PET-MAD searched, at 0 K with static nuclei. One-shot HSE06 is HSE06's energy and levels on r²SCAN+rVV10's orbitals, without self-consistency. It hasn't been checked against measurements. A search with twice the effort, from another seed, found a lower form, by over 0.02 J/m², in 3 of 34 films with an ending or moved ions that keep their phase. The largest gain was 0.09 J/m², or 8% of their mean surface energy. The records give the forms so found, but a film with no such start may have missed as much."], "members": [{"member": "HfO2", "note": "A film that we count as having left this phase is 0.10 J/m² lower in r²SCAN+rVV10. Any faces with which it leaves its phase are passed over, so its faces needn't be those that it has at other thicknesses. The bare film that its change counts from is only metastable, 0.19 J/m² over one that has left the phase, in r²SCAN+rVV10.", "r²SCAN+rVV10": -0.046, "r²SCAN": 0.093, "PBEsol": -0.064, "LDA": -0.388, "one-shot HSE06": 0.293, "HSE06": 0.29}, {"member": "ZrO2", "note": "The bare film that its change counts from is only metastable, 0.03 J/m² over one that has left the phase, in r²SCAN+rVV10.", "r²SCAN+rVV10": -0.078, "r²SCAN": 0.054, "PBEsol": -0.12, "LDA": -0.458, "one-shot HSE06": 0.222, "HSE06": 0.206}, {"member": "Hf0.5Zr0.5O2", "note": "A film that we count as having left this phase is 0.05 J/m² lower in r²SCAN+rVV10. The bare film that its change counts from is only metastable, 0.13 J/m² over one that has left the phase, in r²SCAN+rVV10.", "r²SCAN+rVV10": -0.072, "r²SCAN": 0.062, "PBEsol": -0.097, "LDA": -0.423, "one-shot HSE06": 0.246, "HSE06": 0.238}], "agreement": {"margin": 0.03, "all methods": {"on_each_member's_sign": {"agree": 0, "disagree": 3}, "on_each_pair's_order": {"agree": 1, "disagree": 0, "too_close_to_tell": 2}}, "r²SCAN against r²SCAN+rVV10": {"on_each_member's_sign": {"agree": 0, "disagree": 3}, "on_each_pair's_order": {"agree": 1, "disagree": 0, "too_close_to_tell": 2}, "mean_difference": 0.135, "mean_absolute_difference_as_percent_of_the_mean_size": 206.6, "mean_absolute_difference_in_changes_between_members_as_percent_of_their_mean_size": null}, "PBEsol against r²SCAN+rVV10": {"on_each_member's_sign": {"agree": 3, "disagree": 0}, "on_each_pair's_order": {"agree": 1, "disagree": 0, "too_close_to_tell": 2}, "mean_difference": -0.0283, "mean_absolute_difference_as_percent_of_the_mean_size": 43.4, "mean_absolute_difference_in_changes_between_members_as_percent_of_their_mean_size": null}, "LDA against r²SCAN+rVV10": {"on_each_member's_sign": {"agree": 3, "disagree": 0}, "on_each_pair's_order": {"agree": 1, "disagree": 0, "too_close_to_tell": 2}, "mean_difference": -0.358, "mean_absolute_difference_as_percent_of_the_mean_size": 547.4, "mean_absolute_difference_in_changes_between_members_as_percent_of_their_mean_size": null}, "one-shot HSE06 against r²SCAN+rVV10": {"on_each_member's_sign": {"agree": 0, "disagree": 3}, "on_each_pair's_order": {"agree": 1, "disagree": 0, "too_close_to_tell": 2}, "mean_difference": 0.319, "mean_absolute_difference_as_percent_of_the_mean_size": 488.3, "mean_absolute_difference_in_changes_between_members_as_percent_of_their_mean_size": null}, "HSE06 against r²SCAN+rVV10": {"on_each_member's_sign": {"agree": 0, "disagree": 3}, "on_each_pair's_order": {"agree": 1, "disagree": 0, "too_close_to_tell": 2}, "mean_difference": 0.31, "mean_absolute_difference_as_percent_of_the_mean_size": 474.5, "mean_absolute_difference_in_changes_between_members_as_percent_of_their_mean_size": null}}}, {"quantity": "the mean surface stress, in N/m", "methods_and_checks": ["Single points, in VASP unless another code is named, on r²SCAN+rVV10 structures that the learned potential PET-MAD searched, at 0 K with static nuclei. One-shot HSE06 is HSE06's energy and levels on r²SCAN+rVV10's orbitals, without self-consistency. It hasn't been checked against measurements. A search with twice the effort, from another seed, found a lower form, by over 0.02 J/m², in 3 of 34 films with an ending or moved ions that keep their phase. The largest gain was 0.09 J/m², or 8% of their mean surface energy. The records give the forms so found, but a film with no such start may have missed as much."], "members": [{"member": "HfO2", "note": "A film that we count as having left this phase is 0.10 J/m² lower in r²SCAN+rVV10. Any faces with which it leaves its phase are passed over, so its faces needn't be those that it has at other thicknesses. The bare film that its change counts from is only metastable, 0.19 J/m² over one that has left the phase, in r²SCAN+rVV10.", "r²SCAN+rVV10": 2.5}, {"member": "ZrO2", "note": "The bare film that its change counts from is only metastable, 0.03 J/m² over one that has left the phase, in r²SCAN+rVV10.", "r²SCAN+rVV10": 2.22}, {"member": "Hf0.5Zr0.5O2", "note": "A film that we count as having left this phase is 0.05 J/m² lower in r²SCAN+rVV10. The bare film that its change counts from is only metastable, 0.13 J/m² over one that has left the phase, in r²SCAN+rVV10.", "r²SCAN+rVV10": 2.33}]}]}